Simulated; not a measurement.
{"formula": "VRuSb", "space_group": "F-43m", "property": "surface energy and band edges", "of": {"face": "(1 1 0)", "termination": "VRuSb, with VRuSb at 2.12 Å beneath it as cut"}, "method": {"name": "r²SCAN on a slab, with HSE06 for the band edges that are marked so", "program": "dft", "known_error": "In our tests on ten faces, ionisation energies were on average 0.4 eV off in HSE06 and 0.8 in r²SCAN, and up to 1.1 and 1.7 too low (MgO), and seven faces' affinities 0.3 and 0.4 eV off on average, and up to 0.9 and 1.2; the surface energy is untested."}, "notes": ["The band edges are the crystal's own, and leave out the face's states in the gap.", "The cut breaks 15.7 V–Sb (3.00 Å), 7.8 Ru–Sb (2.60 Å) and 7.8 V–Ru (2.60 Å) bonds per nm², for the two new faces together.", "The slab is bare and stoichiometric. A learned potential (PET-OMat) chose its cut and starting positions, from which r²SCAN relaxed it, with its middle held. A reconstruction may have been missed.", "The values leave out spin–orbit coupling."], "caution": "The crystal's structure or ground state is in some doubt; see the notes after the results.", "structure": {"cell": {"a": 6.007}, "sites": [["V", "4a", 0, 0, 0], ["Ru", "4c", 0.25, 0.25, 0.25], ["Sb", "4b", 0.5, 0.5, 0.5]], "relaxed_in": "r²SCAN", "starting_structure": "a calculated one from the Materials Project", "slab": {"atoms": 30, "thickness_A": 21.2, "surface_cell": {"a": 4.25, "b": 6.01, "gamma": 90.0}}}, "values": {"surface_energy_J_per_m2": 1.81, "ionisation_energy_eV": 4.52, "electron_affinity_eV": 4.07, "ionisation_energy_hse06_eV": 4.69, "electron_affinity_hse06_eV": 3.53, "gap_at_face_eV": 0.18, "filled_surface_states_above_valence_top_eV": 0.1, "empty_surface_states_below_conduction_bottom_eV": 0.16, "tensile_surface_stress_averaged_over_directions_N_per_m": 2.2, "outer_atoms_move_out_from_slab_middle_A": {"V": -0.22, "Ru": -0.2, "Sb": 0.28}}, "ground_state": {"method": "r²SCAN", "program": "dft", "energy_above_hull_meV_per_atom": 14, "magnetic_order": "none"}, "notes_on_the_results": {"notes": ["The band edges in HSE06 rest on its gap for the crystal, of 1.16 eV. In our tests on eight semiconductors of Ru or Ir, HSE06's gaps were 0.3 eV wider than measured on average, and r²SCAN's were the nearer in six.", "The remaining notes are on the crystal's structure and ground state.", "In r²SCAN, a gap as narrow as this crystal's is often half the real one, or less."]}, "run_times": {"this_property": ["The learned potential PET-OMat, first guess at the structure, which DFT may not use (3 atoms): 11 s on 4 vCPUs (AMD EPYC).", "The learned potential PET-OMat, screening and relaxations of candidate slabs, 3 runs (at most 128 atoms): from 22 s (1 face) to 86 s (7 faces) on 16 vCPUs (Intel Xeon), summing to 2.4 min.", "r²SCAN single point, 8 runs (cell with vacuum): from 15 s (30 atoms, 35 k-points) to 2.4 min (36 atoms, 104 k-points) on 16 vCPUs (AMD EPYC), summing to 8.1 min.", "r²SCAN single point, 10 runs: from 12 s (3 atoms, 490 k-points) to 88 s (3 atoms, 3,744 k-points) on 4 vCPUs (AMD EPYC), summing to 5.2 min.", "r²SCAN relaxation in a fixed cell, 8 runs (cell with vacuum): from 9 s (15 atoms, 36 k-points, 5 steps) to 2.1 min (36 atoms, 45 k-points, 7 steps) on 16 vCPUs (AMD EPYC), summing to 5.9 min.", "HSE06 single point with band energies (3 atoms, 7×7×7 k-mesh, bands at 7 k-points): 15 s on 16 vCPUs (Intel Xeon).", "r²SCAN single point with band energies (3 atoms, 7×7×7 k-mesh, bands at 1 k-point): 4 s on 4 vCPUs (AMD EPYC).", "r²SCAN single point with band energies, 2 runs (cell with vacuum): 25 s (21 atoms, 169 k-points, bands at 16 k-points) and 46 s (30 atoms, 35 k-points, bands at 26 k-points) on 16 vCPUs (AMD EPYC).", "HSE06 single point, 3 runs (cell with vacuum): from 37 s (15 atoms, 25 k-points) to 2.4 min (27 atoms, 15 k-points) on 16 vCPUs (AMD EPYC), summing to 3.9 min.", "Together these used 6.1 vCPU-hours.", "These runs were for 3 cuts of its faces together."]}}